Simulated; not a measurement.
{"formula": "Rb2LiNpS4", "space_group": "P2/m", "property": "Mössbauer parameters", "of": {"nucleus": "237Np"}, "method": {"name": "r²SCAN+rVV10", "program": "dft", "known_error": "In our tests its isomer shifts missed 6 measured ones by 6 mm/s on average, of a range of 92."}, "notes": ["The parameters are for atoms at rest. They are calculated with harder PAW data than usual. Velocities are for the γ ray of 59.54 keV. The coupling is eQVzz, for the ground level's tabulated quadrupole moment Q of +3886 mb (Stone, IAEA, INDC(NDS)-0833, 2021).", "The isomer shift is against NpAl₂, from the density at the nucleus by a straight line that is fitted to the measured shifts of 6 sites. So few sites, of which only one is in a metal, make the known error itself unsure. The one of Np(VI) was missed by 16 mm/s when it was left out of the fit. We haven't compared this nucleus's calculated couplings with measured ones.", "Spin–orbit coupling is left out, which can move the gradients at and beside Np. In our tests it moved some heavy elements' by next to nothing, and Bi's in Bi₂Se₃ by over half.", "The gradients are those of the magnetic state, whose order, uneven filling of the orbitals or slight distortion can give a site a gradient or an asymmetry that the structure's symmetry forbids.", "The remaining notes are on the crystal's structure and ground state.", "A partly filled 5f shell has several states in r²SCAN, and a calculation can end in one that is up to 0.1 eV per atom above the lowest, with another gap and another ranking of the magnetic orders.", "The ground state's moments on neptunium are the spins alone, without the orbital moments that spin–orbit coupling brings. The real moments on neptunium, and their order, may be quite different, or they may vanish.", "r²SCAN puts the filled 5f levels of neptunium too high and the empty ones too low, so the real gap may be much wider than r²SCAN's.", "With spin–orbit coupling a gap in r²SCAN+rVV10 is usually too narrow, so it needn't be nearer the real one than the gap without.", "r²SCAN+rVV10 can choose the wrong magnetic order, or give one to a crystal that really has none."], "structure": {"cell": {"a": 6.665, "b": 4.093, "c": 7.873, "beta": 106.92}, "sites": [["Rb", "1a", 0, 0, 0], ["Rb", "1e", 0.5, 0.5, 0], ["Li", "1f", 0, 0.5, 0.5], ["Np", "1g", 0.5, 0, 0.5], ["S", "2m", 0.2539, 0, 0.6873], ["S", "2n", 0.2744, 0.5, 0.311]], "relaxed_in": "r²SCAN+rVV10", "starting_structure": "a calculated one from the Alexandria database"}, "values": {"sites": {"Np": {"isomer_shift_mm_per_s": -19, "quadrupole_coupling_mm_per_s": null}}}, "ground_state": {"method": "r²SCAN+rVV10", "program": "dft", "energy_above_hull_meV_per_atom": 99, "magnetic_order": "antiferromagnetic"}, "notes_on_the_results": {"notes": ["At Np the calculation gives a quadrupole coupling eQVzz of −24.98 mm/s, from Vzz = −12.8 along b and η = 0.93, with Vzz in 10²¹ V/m².", "No quadrupole coupling is given as a value, since the f shell may be partly filled, and this calculation can't be relied on for which of its orbitals are filled.", "No hyperfine field is given, since at Np it usually comes mostly from the 5f electrons' orbital moment, which needs spin–orbit coupling."]}, "run_times": {"this_property": ["r²SCAN+rVV10 single point with electric field gradients (16 atoms, 100 k-points, spin-polarised, 800 eV cutoff): 83 s on 16 vCPUs (AMD EPYC)."]}}